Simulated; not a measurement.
{"material": "amorphous La₀.₈Zr₀.₂O₁.₆ on Si₃Ge", "family": "amorphous insulators on silicon, germanium and other cubic channels", "design": {"channel": "Si3Ge", "host": "La", "guest": "Zr", "share": 0.2, "nitrogen": 0}, "what": "one cell of amorphous La₀.₈Zr₀.₂O₁.₆", "formula": "La28Zr7O56", "method": "Quenched from the melt with the learned potential PET-MAD, which also gave the vibrations, and relaxed with its cell in r²SCAN (our DFT code). The gap with vibrations is from one snapshot, so its difference from the gap at rest is noisy. A gap is at Γ. It passes over one filled level for every 20 anions, and up to as many empty ones that are spread over fewer than ten atoms. The optical permittivity is from r²SCAN in VASP.", "check_against_measurements": {"summary": "This method failed its check, against internal photoemission from one group on 12 channels and photoemission from seven groups on silicon. Between channels, a change in the insulator's conduction edge over the channel's valence edge was 0.68 eV off (root mean square), where 0.5 was allowed and predicting no change gives 0.70. A change of insulator was 0.69 eV off for electrons, against 0.64, and 0.87 for holes, against 0.92. Without silica, both were about twice as far off as predicting no change. Against internal photoemission, the conduction edges of insulators other than silica lay 0.5 eV too low on silicon, on average, and 0.5 eV too high on germanium. Barriers for holes were 0.7 eV too high on average, and Al₂O₃'s and HfO₂'s on silicon 0.9 to 2.3 eV too high. Nine of the alloy channels weren't compared, SiGe among them. The channel's gap, which the barrier for electrons subtracts, is unchecked, as are the density, the permittivity and the bonds.", "properties": {}}, "caveats": ["By our own rule, a cell is partly crystallised if its cations' strongest Bragg peak is over half a perfect crystal's. Glassy ones have 0.15 to 0.4 of it, and some lie between.", "The hybrid's gaps of these glasses can miss those of real films by about 2 eV either way. Silica's is 9.9 eV against a measured 8.9 (Afanas'ev and Stesmans, 2000)."], "quench_ps": 13.8, "partly_crystallised": true, "density_g_cm3": 6.125, "optical_permittivity_zz": 4.32, "gap_ev": {"r2scan": 4.276, "hse06": 5.312, "dielectric_dependent_pbe0": 5.893, "dielectric_dependent_pbe0_with_vibrations": 5.487}, "cations": {"La": {"anions_around": 6.607, "median_bond_angstrom": 2.48}, "Zr": {"anions_around": 5.714, "median_bond_angstrom": 2.093}}, "largest_force_left_ev_angstrom": 0.016, "structure_from_learned_potential": {"lattice_angstrom": [[11.297, 0.0, 0.0], [0.0, 11.297, 0.0], [0.0, 0.0, 11.297]], "sites_fractional": [["La", 0.8357, 0.6112, 0.1703], ["La", 0.3684, 0.8353, 0.9239], ["O", 0.1808, 0.655, 0.2585], ["O", 0.2319, 0.202, 0.3303], ["La", 0.0549, 0.8677, 0.9626], ["O", 0.383, 0.6776, 0.0641], ["Zr", 0.6295, 0.3998, 0.6658], ["O", 0.7365, 0.1395, 0.092], ["La", 0.3708, 0.7792, 0.2411], ["Zr", 0.8702, 0.5445, 0.4842], ["O", 0.9576, 0.2174, 0.8198], ["O", 0.373, 0.9328, 0.7304], ["La", 0.7784, 0.2059, 0.4956], ["Zr", 0.2612, 0.0709, 0.7692], ["O", 0.0055, 0.8624, 0.515], ["O", 0.0287, 0.0305, 0.3006], ["O", 0.5178, 0.2195, 0.2325], ["La", 0.7349, 0.869, 0.982], ["O", 0.9774, 0.6703, 0.023], ["O", 0.6783, 0.2359, 0.7177], ["Zr", 0.3951, 0.3026, 0.884], ["O", 0.2289, 0.2524, 0.8192], ["O", 0.9545, 0.8135, 0.7884], ["O", 0.4764, 0.6766, 0.8266], ["O", 0.0234, 0.4486, 0.4412], ["O", 0.9727, 0.1759, 0.5539], ["O", 0.5947, 0.3481, 0.4937], ["O", 0.3219, 0.2159, 0.0505], ["O", 0.7855, 0.4399, 0.0515], ["O", 0.4332, 0.1293, 0.8393], ["La", 0.7494, 0.8452, 0.4693], ["La", 0.3953, 0.841, 0.5406], ["Zr", 0.0738, 0.779, 0.655], ["La", 0.1313, 0.0456, 0.4828], ["O", 0.7519, 0.0202, 0.3347], ["La", 0.5385, 0.0421, 0.3395], ["O", 0.5364, 0.4822, 0.1983], ["O", 0.8219, 0.4041, 0.595], ["O", 0.7334, 0.7302, 0.8389], ["Zr", 0.6204, 0.6779, 0.7123], ["O", 0.6762, 0.6996, 0.0966], ["La", 0.9, 0.5951, 0.8318], ["La", 0.5182, 0.1071, 0.0424], ["O", 0.4549, 0.3613, 0.7255], ["O", 0.5557, 0.3142, 0.9779], ["O", 0.0566, 0.4591, 0.8494], ["O", 0.2094, 0.0107, 0.9326], ["O", 0.7301, 0.6434, 0.5565], ["La", 0.2132, 0.5632, 0.4438], ["La", 0.0522, 0.8175, 0.2962], ["O", 0.1818, 0.8529, 0.123], ["O", 0.5516, 0.931, 0.936], ["O", 0.8539, 0.2366, 0.3015], ["O", 0.5915, 0.8333, 0.631], ["O", 0.4156, 0.9789, 0.1688], ["O", 0.2319, 0.1636, 0.6112], ["O", 0.7677, 0.4887, 0.3403], ["La", 0.7709, 0.2523, 0.907], ["O", 0.986, 0.6189, 0.6277], ["O", 0.6909, 0.506, 0.7965], ["La", 0.5828, 0.0298, 0.7212], ["La", 0.5565, 0.5583, 0.0008], ["Zr", 0.8735, 0.0721, 0.2028], ["La", 0.1811, 0.5962, 0.0503], ["O", 0.0122, 0.1692, 0.1134], ["O", 0.2539, 0.905, 0.38], ["O", 0.9023, 0.9089, 0.1225], ["O", 0.764, 0.0415, 0.8542], ["O", 0.3896, 0.6717, 0.4154], ["La", 0.5526, 0.5456, 0.4072], ["O", 0.5149, 0.5563, 0.6195], ["La", 0.3788, 0.2807, 0.5306], ["O", 0.1932, 0.7218, 0.8668], ["La", 0.2183, 0.059, 0.1646], ["O", 0.4827, 0.0779, 0.5288], ["O", 0.8906, 0.6966, 0.3618], ["O", 0.1268, 0.9618, 0.6956], ["O", 0.3655, 0.4301, 0.3897], ["La", 0.3634, 0.3597, 0.1972], ["La", 0.6909, 0.3342, 0.2026], ["La", 0.0505, 0.3003, 0.297], ["La", 0.1004, 0.2916, 0.9692], ["O", 0.2341, 0.7082, 0.6073], ["La", 0.3168, 0.5593, 0.7468], ["O", 0.3342, 0.4633, 0.9448], ["O", 0.234, 0.4307, 0.6073], ["O", 0.5562, 0.8429, 0.3787], ["O", 0.1468, 0.4065, 0.1469], ["La", 0.0558, 0.3423, 0.6605], ["O", 0.7616, 0.018, 0.5898], ["La", 0.9175, 0.0337, 0.7196]]}, "structure_after_r2scan": {"lattice_angstrom": [[11.084, 0.195, 0.205], [0.195, 11.666, -0.067], [0.205, -0.067, 11.379]], "sites_fractional": [["La", 0.8379, 0.5829, 0.1608], ["La", 0.3715, 0.8378, 0.934], ["O", 0.1743, 0.6697, 0.2726], ["O", 0.211, 0.2044, 0.3086], ["La", 0.058, 0.8539, 0.9561], ["O", 0.3899, 0.6812, 0.0775], ["Zr", 0.6622, 0.3939, 0.6749], ["O", 0.7298, 0.1394, 0.1003], ["La", 0.3611, 0.7893, 0.2472], ["Zr", 0.8692, 0.5468, 0.4747], ["O", 0.9685, 0.2161, 0.8233], ["O", 0.3801, 0.9379, 0.7326], ["La", 0.7572, 0.1695, 0.4927], ["Zr", 0.2645, 0.073, 0.7629], ["O", 0.0164, 0.8674, 0.4819], ["O", 0.0308, 0.0209, 0.2834], ["O", 0.5082, 0.2076, 0.2414], ["La", 0.7387, 0.8524, 0.9726], ["O", 0.9912, 0.6857, 0.0682], ["O", 0.7103, 0.2381, 0.718], ["Zr", 0.3999, 0.3032, 0.8854], ["O", 0.2333, 0.2557, 0.8185], ["O", 0.9646, 0.8198, 0.7783], ["O", 0.4737, 0.6785, 0.8415], ["O", 0.0264, 0.4463, 0.4433], ["O", 0.9663, 0.1718, 0.5538], ["O", 0.6091, 0.3639, 0.5109], ["O", 0.32, 0.2192, 0.0466], ["O", 0.8039, 0.4052, 0.063], ["O", 0.4378, 0.1348, 0.8311], ["La", 0.7419, 0.8401, 0.4678], ["La", 0.3971, 0.8167, 0.5525], ["Zr", 0.0671, 0.796, 0.6291], ["La", 0.1353, 0.0522, 0.4672], ["O", 0.748, 0.0107, 0.3363], ["La", 0.5027, 0.0328, 0.35], ["O", 0.532, 0.4729, 0.2036], ["O", 0.8468, 0.4359, 0.6292], ["O", 0.7416, 0.7372, 0.8131], ["Zr", 0.6082, 0.6758, 0.713], ["O", 0.6896, 0.6775, 0.0721], ["La", 0.8929, 0.59, 0.7821], ["La", 0.52, 0.1044, 0.0438], ["O", 0.4719, 0.3767, 0.735], ["O", 0.5568, 0.3074, 0.9807], ["O", 0.043, 0.4616, 0.8364], ["O", 0.1995, 0.0085, 0.9194], ["O", 0.7133, 0.6238, 0.5546], ["La", 0.2081, 0.5619, 0.4515], ["La", 0.0222, 0.813, 0.2691], ["O", 0.1857, 0.859, 0.1222], ["O", 0.5548, 0.9286, 0.9355], ["O", 0.8419, 0.2219, 0.3084], ["O", 0.5921, 0.8306, 0.6332], ["O", 0.4083, 0.9794, 0.1567], ["O", 0.2412, 0.1642, 0.6045], ["O", 0.7812, 0.4736, 0.3378], ["La", 0.7803, 0.2424, 0.9238], ["O", 0.9784, 0.6444, 0.5947], ["O", 0.6773, 0.5186, 0.8004], ["La", 0.591, 0.0192, 0.7274], ["La", 0.5462, 0.5503, 0.0047], ["Zr", 0.8685, 0.0708, 0.2009], ["La", 0.1903, 0.6005, 0.0705], ["O", 0.002, 0.1781, 0.1077], ["O", 0.3101, 0.9393, 0.406], ["O", 0.8968, 0.9198, 0.1053], ["O", 0.7657, 0.0402, 0.862], ["O", 0.3817, 0.669, 0.4036], ["La", 0.5457, 0.5442, 0.413], ["O", 0.4732, 0.6031, 0.616], ["La", 0.3943, 0.2941, 0.5569], ["O", 0.2041, 0.7133, 0.8905], ["La", 0.2007, 0.0645, 0.1423], ["O", 0.5366, 0.1137, 0.5319], ["O", 0.8725, 0.6879, 0.3549], ["O", 0.1338, 0.9651, 0.672], ["O", 0.3671, 0.4227, 0.402], ["La", 0.3527, 0.345, 0.2095], ["La", 0.6819, 0.3241, 0.2126], ["La", 0.0278, 0.3078, 0.2921], ["La", 0.0955, 0.3099, 0.9673], ["O", 0.2246, 0.7066, 0.6132], ["La", 0.3081, 0.5647, 0.7569], ["O", 0.332, 0.4603, 0.9521], ["O", 0.2324, 0.4362, 0.6179], ["O", 0.5554, 0.8385, 0.3841], ["O", 0.133, 0.4158, 0.1506], ["La", 0.0566, 0.3321, 0.6577], ["O", 0.7734, 0.9991, 0.5974], ["La", 0.9237, 0.0438, 0.7229]]}, "run_times": ["r²SCAN and HSE06 on the channel's crystal in our DFT code (8 atoms): 120 s on 16 vCPUs (Intel Xeon).", "melt, quench and vibrations of the glass with PET-MAD, 6 runs (91 atoms): 1,679 to 1,784 s each on 4 vCPUs (AMD EPYC).", "r²SCAN relaxation of the glass in our DFT code, 6 runs (91 atoms): 136 to 759 s each on 16 vCPUs (AMD EPYC, Intel Xeon).", "levels of the glass in our DFT code, once with HSE06 and twice with dielectric-dependent PBE0, 6 runs (91 atoms): 269 to 463 s each on 16 vCPUs (AMD EPYC, Intel Xeon).", "melt and quench of the insulator on the channel with PET-MAD, 10 runs (208 atoms): 804 to 1,732 s each on 16 vCPUs (AMD EPYC, Intel Xeon).", "r²SCAN relaxation of the stack in our DFT code, 10 runs (208 atoms): 160 to 319 s each on 16 vCPUs (AMD EPYC, Intel Xeon)."]}